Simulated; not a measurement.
{"formula": "ZnSnF4", "space_group": "C2/c", "property": "electric field gradients and quadrupole couplings", "method": {"name": "r²SCAN", "program": "dft", "known_error": "In our tests on 74 crystals, 83 quadrupole couplings of various elements lay typically 10% from the measured ones, and within 25% four times in five, though small ones can be far off."}, "notes": ["The gradients are for atoms at rest. Vzz is the tensor's principal value of largest size. A coupling is the size of eQVzz/h, for the isotope's tabulated quadrupole moment Q (Stone, IAEA, INDC(NDS)-0833, 2021). A site's number counts its element's sites in the structure's order.", "Spin–orbit coupling is left out, which can move the gradients at and beside Sn. In our tests it moved some heavy elements' by next to nothing, and Bi's in Bi₂Se₃ by over half.", "The remaining notes are on the crystal's structure and ground state.", "The gap of a halide in r²SCAN is typically 25 to 35% too narrow, by our tests."], "caution": "Some of these results are doubtful; see the notes after them.", "structure": {"cell": {"a": 7.709, "b": 11.622, "c": 5.564, "beta": 124.48}, "sites": [["Zn", "4e", 0, 0.0474, 0.25], ["Sn", "4e", 0, 0.3399, 0.25], ["F", "8f", 0.1766, 0.0557, 0.6868], ["F", "8f", 0.1743, 0.1914, 0.2585]], "relaxed_in": "r²SCAN", "starting_structure": "a calculated one from the Alexandria database"}, "values": {"sites": {"Zn": {"Vzz_1e21_V_per_m2": -2.88, "asymmetry": 0.37, "Vzz_axis": "at 61° to its shortest bond (to F)", "isotope": "67Zn", "quadrupole_coupling_size_MHz": 8.49, "highest_NQR_line_MHz": 2.48}, "Sn": {"Vzz_1e21_V_per_m2": -17.2, "asymmetry": 0.98}, "F1": {"Vzz_1e21_V_per_m2": -7.01, "asymmetry": 0.41}, "F2": {"Vzz_1e21_V_per_m2": 4.96, "asymmetry": 0.96}}}, "ground_state": {"method": "r²SCAN", "program": "dft", "energy_above_hull_meV_per_atom": 112, "magnetic_order": "none"}, "notes_on_the_results": {"notes": ["Where the asymmetry is near 1, Vzz's sign and axis say little.", "The remaining notes are on the crystal's structure and ground state.", "Another structure of this formula, one from Alexandria in space group P-1, lies 93 meV per atom below the crystal."]}, "run_times": {"this_property": ["r²SCAN single point with electric field gradients (12 atoms, 192 k-points): 20 s on 4 vCPUs (Intel Xeon)."]}}